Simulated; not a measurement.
{"formula": "C10H8N2O8", "space_group": "P2_1/c", "property": "electric field gradients and quadrupole couplings", "method": {"name": "r²SCAN+rVV10", "program": "dft", "known_error": "In our tests on 74 crystals, 83 quadrupole couplings of various elements lay typically 10% from the measured ones, and within 25% four times in five, though small ones can be far off."}, "notes": ["The gradients are for atoms at rest. Vzz is the tensor's principal value of largest size. A coupling is the size of eQVzz/h, for the isotope's tabulated quadrupole moment Q (Stone, IAEA, INDC(NDS)-0833, 2021). A site's number counts its element's sites in the structure's order.", "Our tests had no ²H, and no ¹⁴N in a molecule. Where water or a CH₃, NH₃ or NH₄ group turns, a measured coupling is an average, and can be far smaller.", "The remaining notes are on the crystal's structure and ground state.", "In a crystal of molecules, the gap in r²SCAN+rVV10 was typically 35 to 45% narrower than by G₀W₀ in our tests."], "caution": "Some of these results are doubtful; see the notes after them.", "structure": {"cell": {"a": 6.757, "b": 10.095, "c": 7.948, "beta": 108.66}, "sites": [["C", "4e", 0.0565, 0.1272, 0.4824], ["C", "4e", 0.1002, 0.6098, 0.9421], ["C", "4e", 0.1532, 0.2482, 0.9473], ["C", "4e", 0.1525, 0.0212, 0.4264], ["C", "4e", 0.3128, 0.075, 0.3548], ["H", "4e", 0.1759, 0.6923, 0.9], ["H", "4e", 0.2491, 0.5255, 0.43], ["H", "4e", 0.3976, 0.5784, 0.3295], ["H", "4e", 0.526, 0.1617, 0.9152], ["O", "4e", 0.1137, 0.1339, 0.972], ["O", "4e", 0.3193, 0.605, 0.4082], ["O", "4e", 0.4182, 0.2047, 0.8087], ["O", "4e", 0.4282, 0.0169, 0.2901], ["N", "4e", 0.307, 0.211, 0.3767]], "relaxed_in": "r²SCAN+rVV10", "starting_structure": "a measured one from the Crystallography Open Database"}, "values": {"sites": {"C1": {"Vzz_1e21_V_per_m2": 2.42, "asymmetry": 0.58}, "C2": {"Vzz_1e21_V_per_m2": 3.5, "asymmetry": 0.26}, "C3": {"Vzz_1e21_V_per_m2": 3.28, "asymmetry": 0.75}, "C4": {"Vzz_1e21_V_per_m2": 2.44, "asymmetry": 0.53}, "C5": {"Vzz_1e21_V_per_m2": 3.32, "asymmetry": 0.74}, "H1": {"Vzz_1e21_V_per_m2": 2.68, "asymmetry": 0.03, "isotope": "2H", "quadrupole_coupling_size_MHz": 0.185, "highest_NQR_line_MHz": 0.14}, "H2": {"Vzz_1e21_V_per_m2": 3.69, "asymmetry": 0.1, "isotope": "2H", "quadrupole_coupling_size_MHz": 0.255, "highest_NQR_line_MHz": 0.198}, "H3": {"Vzz_1e21_V_per_m2": 3.58, "asymmetry": 0.11, "isotope": "2H", "quadrupole_coupling_size_MHz": 0.247, "highest_NQR_line_MHz": 0.192}, "H4": {"Vzz_1e21_V_per_m2": 2.07, "asymmetry": 0.31, "isotope": "2H", "quadrupole_coupling_size_MHz": 0.143, "highest_NQR_line_MHz": 0.118}, "O1": {"Vzz_1e21_V_per_m2": -15.1, "asymmetry": 0.01, "isotope": "17O", "quadrupole_coupling_size_MHz": 9.37, "highest_NQR_line_MHz": 2.81}, "O2": {"Vzz_1e21_V_per_m2": -13.3, "asymmetry": 0.82, "isotope": "17O", "quadrupole_coupling_size_MHz": 8.24, "highest_NQR_line_MHz": 2.25}, "O3": {"Vzz_1e21_V_per_m2": 25.4, "asymmetry": 0.66, "isotope": "17O", "quadrupole_coupling_size_MHz": 15.7, "highest_NQR_line_MHz": 4.4}, "O4": {"Vzz_1e21_V_per_m2": -14.9, "asymmetry": 0.07, "isotope": "17O", "quadrupole_coupling_size_MHz": 9.22, "highest_NQR_line_MHz": 2.76}, "N": {"Vzz_1e21_V_per_m2": -9.77, "asymmetry": 0.86, "Vzz_axis": "at 88° to its shortest bond (to O)", "isotope": "14N", "quadrupole_coupling_size_MHz": 4.83, "highest_NQR_line_MHz": 4.66}}}, "ground_state": {"method": "r²SCAN+rVV10", "program": "dft", "energy_above_hull_meV_per_atom": 277, "magnetic_order": "none"}, "notes_on_the_results": {"notes": ["By Löwdin's projections, N's p orbital along the axis of Vzz holds 1.54 electrons, and the two across it 1.10 each on average. These counts move charge from anions to cations, so they compare only between sites with like neighbours, and to about 0.03 electron. In our tests such counts followed large changes of a gradient, but not always those of about 10%.", "Where the asymmetry is near 1, Vzz's sign and axis say little.", "The remaining notes are on the crystal's structure and ground state.", "Its volume ends 6% smaller than in the measured structure from which it began. The calculation leaves out thermal and zero-point expansion."]}, "run_times": {"this_property": ["r²SCAN+rVV10 single point with electric field gradients (56 atoms, 90 k-points): 26 s on 16 vCPUs (Intel Xeon).", "r²SCAN+rVV10 single point (56 atoms, 90 k-points): 27 s on 16 vCPUs (AMD EPYC).", "Together these used 14 vCPU-minutes."]}}